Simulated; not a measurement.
{"formula": "Cu3RhO6", "space_group": "R3", "property": "refractive index and optical absorption", "method": {"name": "r²SCAN by independent particles, moved to HSE06's gap, without excitons, local fields, phonons or spin–orbit coupling", "program": "dft", "known_error": "We have no test on magnets, and in our tests on 54 other crystals with direct gaps over 1.2 eV, it missed the refractive index measured below the gap by 3% on average."}, "notes": ["The onsets share the error of HSE06's gap. In our tests on nine magnetic oxides of copper, HSE06's gap was always wider than the measured one, by 1.4 eV on average.", "Coordinates of k are in the reciprocal axes of the conventional cell.", "The remaining notes are on the crystal's structure and ground state.", "r²SCAN can choose the wrong magnetic order, or give one to a crystal that really has none."], "caution": "Some of these results are doubtful; see the notes after them.", "values": {"refractive_index_at_long_wavelengths": 4.72, "electronic_permittivity": 22.3, "refractive_index_at_589_nm": 3.61, "refractive_index_at_589_nm_by_polarisation": {"across c": 3.9, "along c": 3.13}, "birefringence_at_long_wavelengths": 0.172, "birefringence_at_589_nm": 0.768, "abbe_number": null, "onset_of_direct_absorption_at_1_per_μm_eV": 1.24, "onset_above_band_gap_eV": 0.17, "onset_of_direct_absorption_at_10_per_μm_eV": 1.31, "direct_absorption_at_589_nm_per_μm": 82, "efficiency_of_an_ideal_solar_cell_0.5_μm_thick_by_direct_absorption_percent": 27.0}, "structure": {"cell": {"a": 5, "c": 13.481}, "sites": [["Cu", "3a", 0, 0, 0], ["Cu", "3a", 0, 0, 0.1998], ["Cu", "3a", 0, 0, 0.4952], ["Rh", "3a", 0, 0, 0.6934], ["O", "9b", 0.0066, 0.7004, 0.5962], ["O", "9b", 0.027, 0.3617, 0.7625]], "relaxed_in": "r²SCAN", "starting_structure": "a calculated one from the Alexandria database"}, "ground_state": {"method": "r²SCAN", "program": "dft", "energy_above_hull_meV_per_atom": 58, "magnetic_order": "ferrimagnetic"}, "notes_on_the_results": {"notes": ["Every transition is moved up by 0.91 eV, which makes the least direct gap 1.24 eV, as in HSE06. The band gap in HSE06 is 1.06 eV, and without phonons nothing is absorbed between the two.", "The transition across r²SCAN's least direct gap, at a point near k = (0.1, 0.09, 0.98), is weak: its Kane energy 2|p|²/m is 0.22 eV, as a mean over polarisations (0.22 across c and 0.20 along c). No transition at that point up to 3.0 eV higher has a mean Kane energy of 1 eV. But absorption is strong just above that gap, so the transition across the least direct gap doesn't describe the edge.", "Up to 8 eV, the mean ε₂, smoothed by 0.1 eV, has peaks of 51 at 1.5 eV and 7.1 at 6.0 eV.", "Light of 589 nm lies above the direct gap, so the index there is the real part of a complex one, which we haven't tested and which can change fast with the wavelength. The mean index doesn't rise from 656 nm to 486, where it is 4.56 and 1.96, so it has no Abbe number.", "Sunlight (AM1.5G) offers 45.1 mA/cm² above the band gap of 1.06 eV, of which a film 500 nm thick on a mirror, with no reflection at its front, absorbs 38.2 by direct transitions. With only the radiative loss of a perfect absorber with that gap, a film's efficiency would be 27.0%. That is as uncertain as the absorption near the edge.", "The shift exceeds the gap that it corrects, so the strength of the absorption near the edge is uncertain. Where that absorption is strong, the index is uncertain too, even at long wavelengths. In a magnet one shift for all transitions is crude, and those within an ion's own shell, which colour many such crystals, are missing.", "HSE06 can hold up moments and open a false gap in a compound of a 4d or 5d metal that is really a metal, as many ruthenates and molybdates are.", "The remaining notes are on the crystal's structure and ground state.", "Without a U, the gap in r²SCAN of a compound with moments on an open d shell can be several times too narrow."]}, "run_times": {"this_property": ["HSE06 single point with band energies (10 atoms, 81 k-points, bands at 13 k-points, spin-polarised): 28 s on 16 vCPUs (AMD EPYC).", "r²SCAN single point with independent-particle optics (10 atoms, 432 k-points, 86 bands, k·p interpolation between the k-points, spin-polarised): 2.1 min on 4 vCPUs (Intel Xeon).", "r²SCAN single point with independent-particle optics (10 atoms, 432 k-points, 1 k-point for the optics, 17 empty bands, spin-polarised): 2.8 min on 4 vCPUs (Intel Xeon).", "Together these used 27 vCPU-minutes."]}}